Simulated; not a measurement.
{"material": "amorphous Sr₀.₇Y₀.₃O₁.₁₅ on Ge", "family": "amorphous insulators on silicon, germanium and other cubic channels", "design": {"channel": "Ge", "host": "Sr", "guest": "Y", "share": 0.3, "nitrogen": 0}, "what": "one periodic stack of amorphous Sr₀.₇Y₀.₃O₁.₁₅ and Ge(001), with two interfaces", "formula": "Sr42Y18Ge88O85", "method": "A stack is periodic, with two abrupt interfaces on Ge(001), and has no native oxide, interlayer, hydrogen or fixed charge. The insulator has just enough extra anions to take the electrons of the faces' cut bonds. The insulator was melted and quenched between the faces by the learned potential PET-MAD, with every mass set to 25 u, under restraints that keep the channel whole, its back bonds free of anions, the anions apart and the film unpolarised. Then r²SCAN relaxed it for up to about eight steps at one k-point, with the channel's inner planes held, and lined up the two sides by the potentials at their atoms. The insulator's edges are medians over 6 cells of the glass alone, which PET-MAD quenched and r²SCAN relaxed. They are from PBE0 with 1/ε∞ of exact exchange, in one snapshot of PET-MAD's zero-point and 300 K vibrations. The channel's edges are HSE06's at r²SCAN's lattice, with the valence edge raised as spin–orbit coupling raises r²SCAN's. The code is our DFT code, but for the channel's lattice and spin–orbit shift and the glass's ε∞, which are VASP's.", "check_against_measurements": {"summary": "This method failed its check, against internal photoemission from one group on 12 channels and photoemission from seven groups on silicon. Between channels, a change in the insulator's conduction edge over the channel's valence edge was 0.68 eV off (root mean square), where 0.5 was allowed and predicting no change gives 0.70. A change of insulator was 0.69 eV off for electrons, against 0.64, and 0.87 for holes, against 0.92. Without silica, both were about twice as far off as predicting no change. Against internal photoemission, the conduction edges of insulators other than silica lay 0.5 eV too low on silicon, on average, and 0.5 eV too high on germanium. Barriers for holes were 0.7 eV too high on average, and Al₂O₃'s and HfO₂'s on silicon 0.9 to 2.3 eV too high. Nine of the alloy channels weren't compared, SiGe among them. The channel's gap, which the barrier for electrons subtracts, is unchecked, as are the density, the permittivity and the bonds.", "properties": {}}, "caveats": ["The potential feels no long-range field, and it sets where the ions near the interface end up, and so the interface's dipole. Melting eight pairs again in r²SCAN moved their mean barriers by up to 0.7 eV, and the standard errors leave that out.", "A stack has a gap if r²SCAN gives it over 0.3 eV at its one k-point. The others are averaged in, and the mean is unsound if they are the majority.", "By our own rule, a cell is partly crystallised if its cations' strongest Bragg peak is over half a perfect crystal's. Glassy ones have 0.15 to 0.4 of it, and some lie between.", "The hybrid's gaps of these glasses can miss those of real films by about 2 eV either way. Silica's is 9.9 eV against a measured 8.9 (Afanas'ev and Stesmans, 2000)."], "this_stack": {"electron_barrier_ev": 2.243, "hole_barrier_ev": 1.81, "r2scan_gap_at_one_k_point_ev": 0.913}, "mean_of_all_stacks": {"electron_barrier_ev": 2.061, "hole_barrier_ev": 1.992, "percent_with_a_gap": 100.0}, "partly_crystallised": false, "strongest_bragg_peak_of_the_cations": 0.174, "mean_atom_of_the_channel_faces": {"bonds_to_insulator_anions": 2.0, "bonds_to_insulator_cations": 0.0, "bonds_along_the_face": 0.0, "share_with_under_four_bonds": 0.0}, "largest_force_left_ev_angstrom": 0.117, "quench_ps": 13.8, "structure_from_learned_potential": {"lattice_angstrom": [[11.361, 0.0, 0.0], [0.0, 11.361, 0.0], [0.0, 0.0, 37.27]], "sites_fractional": [["Ge", 0.0354, 0.03, 0.3843], ["Ge", 0.2418, 0.2474, 0.3745], ["Ge", 0.0225, 0.5219, 0.3824], ["Ge", 0.24, 0.7274, 0.3819], ["Ge", 0.5271, 0.0229, 0.3844], ["Ge", 0.738, 0.2379, 0.3806], ["Ge", 0.5183, 0.5208, 0.3881], ["Ge", 0.739, 0.7485, 0.3813], ["Ge", 0.1221, 0.3839, 0.3408], ["Ge", 0.3835, 0.1244, 0.3431], ["Ge", 0.1322, 0.8781, 0.3461], ["Ge", 0.3788, 0.6178, 0.3447], ["Ge", 0.6225, 0.3798, 0.3459], ["Ge", 0.885, 0.128, 0.3451], ["Ge", 0.6269, 0.8829, 0.343], ["Ge", 0.8785, 0.6299, 0.3454], ["Ge", 0.9996, 0.2534, 0.3048], ["Ge", 0.2549, 0.9995, 0.3059], ["Ge", 0.0032, 0.7555, 0.3068], ["Ge", 0.254, 0.502, 0.3045], ["Ge", 0.5025, 0.2542, 0.3056], ["Ge", 0.7561, 0.0044, 0.3059], ["Ge", 0.4996, 0.7516, 0.3064], ["Ge", 0.7517, 0.5017, 0.307], ["Ge", 0.125, 0.125, 0.2667], ["Ge", 0.375, 0.375, 0.2667], ["Ge", 0.125, 0.625, 0.2667], ["Ge", 0.375, 0.875, 0.2667], ["Ge", 0.625, 0.125, 0.2667], ["Ge", 0.875, 0.375, 0.2667], ["Ge", 0.625, 0.625, 0.2667], ["Ge", 0.875, 0.875, 0.2667], ["Ge", 0.0, 0.0, 0.2286], ["Ge", 0.25, 0.25, 0.2286], ["Ge", 0.0, 0.5, 0.2286], ["Ge", 0.25, 0.75, 0.2286], ["Ge", 0.5, 0.0, 0.2286], ["Ge", 0.75, 0.25, 0.2286], ["Ge", 0.5, 0.5, 0.2286], ["Ge", 0.75, 0.75, 0.2286], ["Ge", 0.125, 0.375, 0.1905], ["Ge", 0.375, 0.125, 0.1905], ["Ge", 0.125, 0.875, 0.1905], ["Ge", 0.375, 0.625, 0.1905], ["Ge", 0.625, 0.375, 0.1905], ["Ge", 0.875, 0.125, 0.1905], ["Ge", 0.625, 0.875, 0.1905], ["Ge", 0.875, 0.625, 0.1905], ["Ge", 0.0, 0.25, 0.1524], ["Ge", 0.25, 0.0, 0.1524], ["Ge", 0.0, 0.75, 0.1524], ["Ge", 0.25, 0.5, 0.1524], ["Ge", 0.5, 0.25, 0.1524], ["Ge", 0.75, 0.0, 0.1524], ["Ge", 0.5, 0.75, 0.1524], ["Ge", 0.75, 0.5, 0.1524], ["Ge", 0.125, 0.125, 0.1143], ["Ge", 0.375, 0.375, 0.1143], ["Ge", 0.125, 0.625, 0.1143], ["Ge", 0.375, 0.875, 0.1143], ["Ge", 0.625, 0.125, 0.1143], ["Ge", 0.875, 0.375, 0.1143], ["Ge", 0.625, 0.625, 0.1143], ["Ge", 0.875, 0.875, 0.1143], ["Ge", 0.9994, 0.0029, 0.0744], ["Ge", 0.2532, 0.247, 0.0745], ["Ge", 0.0021, 0.4976, 0.0778], ["Ge", 0.2518, 0.7499, 0.0759], ["Ge", 0.4969, 0.0029, 0.0757], ["Ge", 0.7563, 0.2482, 0.0755], ["Ge", 0.5054, 0.499, 0.0749], ["Ge", 0.7465, 0.753, 0.0754], ["Ge", 0.1312, 0.3805, 0.0391], ["Ge", 0.3771, 0.1234, 0.0342], ["Ge", 0.1266, 0.8765, 0.0381], ["Ge", 0.3873, 0.6331, 0.0378], ["Ge", 0.6355, 0.3743, 0.0376], ["Ge", 0.8866, 0.1365, 0.0341], ["Ge", 0.6229, 0.8842, 0.0366], ["Ge", 0.8751, 0.6206, 0.0412], ["Ge", 0.9997, 0.2865, 0.9954], ["Ge", 0.2573, 0.9829, 0.997], ["Ge", 0.019, 0.7235, 0.0045], ["Ge", 0.2489, 0.5185, 0.003], ["Ge", 0.5277, 0.2366, 0.9999], ["Ge", 0.74, 0.0248, 0.9998], ["Ge", 0.4767, 0.7815, 0.9968], ["Ge", 0.7743, 0.4862, 0.9993], ["O", 0.4548, 0.7873, 0.5002], ["Sr", 0.9158, 0.6638, 0.6235], ["Sr", 0.7605, 0.8223, 0.7112], ["O", 0.6578, 0.1506, 0.6092], ["Sr", 0.776, 0.0345, 0.4576], ["O", 0.9361, 0.3078, 0.5733], ["O", 0.1272, 0.6146, 0.8861], ["O", 0.1089, 0.6266, 0.7567], ["O", 0.5004, 0.472, 0.7412], ["O", 0.756, 0.8057, 0.4254], ["O", 0.3529, 0.4039, 0.8863], ["O", 0.4146, 0.0137, 0.5605], ["O", 0.1867, 0.1366, 0.8788], ["Y", 0.848, 0.4704, 0.5489], ["Sr", 0.6652, 0.7443, 0.8054], ["O", 0.0952, 0.0174, 0.7093], ["Y", 0.2121, 0.4722, 0.855], ["O", 0.9263, 0.6495, 0.5548], ["Sr", 0.5897, 0.3286, 0.459], ["Y", 0.8883, 0.3633, 0.4661], ["Y", 0.0619, 0.0622, 0.4831], ["O", 0.2802, 0.4704, 0.9598], ["Sr", 0.9545, 0.2018, 0.7319], ["O", 0.2261, 0.4317, 0.7177], ["O", 0.677, 0.9976, 0.5135], ["O", 0.9251, 0.8123, 0.7478], ["O", 0.7851, 0.9537, 0.9606], ["O", 0.2971, 0.8172, 0.7268], ["Sr", 0.7528, 0.5616, 0.8816], ["O", 0.7703, 0.0022, 0.6738], ["Sr", 0.5228, 0.4255, 0.8436], ["O", 0.7088, 0.6366, 0.7452], ["O", 0.8707, 0.8094, 0.8276], ["O", 0.1867, 0.0182, 0.9573], ["O", 0.7652, 0.4917, 0.5994], ["O", 0.9411, 0.4162, 0.7456], ["O", 0.6421, 0.1239, 0.3988], ["Sr", 0.0476, 0.5364, 0.6971], ["Sr", 0.4132, 0.803, 0.5674], ["Sr", 0.0653, 0.5059, 0.9384], ["Y", 0.3389, 0.0336, 0.8629], ["Sr", 0.5931, 0.1278, 0.6915], ["O", 0.0655, 0.0961, 0.5415], ["Sr", 0.782, 0.3099, 0.6325], ["O", 0.8239, 0.1054, 0.8789], ["O", 0.1559, 0.2279, 0.7619], ["Sr", 0.2042, 0.2084, 0.6941], ["O", 0.7379, 0.4259, 0.4993], ["O", 0.3849, 0.0847, 0.8075], ["O", 0.1585, 0.2426, 0.4786], ["O", 0.8976, 0.4038, 0.9814], ["O", 0.1484, 0.1352, 0.397], ["Sr", 0.3287, 0.6047, 0.7493], ["Sr", 0.6072, 0.6179, 0.6129], ["Sr", 0.3194, 0.1327, 0.4477], ["Y", 0.6806, 0.9637, 0.6213], ["O", 0.7027, 0.9263, 0.7705], ["O", 0.064, 0.5061, 0.6347], ["O", 0.4057, 0.1862, 0.7161], ["O", 0.7211, 0.5582, 0.9609], ["O", 0.8875, 0.143, 0.7907], ["Sr", 0.7008, 0.4152, 0.7631], ["Sr", 0.8105, 0.288, 0.8372], ["O", 0.9548, 0.7311, 0.9615], ["O", 0.7532, 0.5212, 0.8189], ["Y", 0.524, 0.7962, 0.8923], ["Sr", 0.3898, 0.817, 0.6715], ["Sr", 0.8426, 0.115, 0.5494], ["O", 0.0125, 0.8958, 0.8912], ["O", 0.9194, 0.9262, 0.4987], ["O", 0.0643, 0.3776, 0.8297], ["O", 0.7337, 0.674, 0.6643], ["Sr", 0.0873, 0.1584, 0.8209], ["Y", 0.0965, 0.8222, 0.7241], ["O", 0.4787, 0.1839, 0.4853], ["O", 0.3158, 0.7642, 0.4211], ["O", 0.1395, 0.6298, 0.9887], ["Y", 0.6261, 0.5575, 0.698], ["O", 0.3142, 0.3162, 0.4099], ["Y", 0.2697, 0.7813, 0.4785], ["Sr", 0.4879, 0.496, 0.9311], ["Sr", 0.9717, 0.0004, 0.6543], ["Y", 0.1187, 0.5966, 0.5347], ["O", 0.0685, 0.2754, 0.9535], ["O", 0.6685, 0.371, 0.887], ["Sr", 0.1992, 0.4404, 0.4515], ["O", 0.7364, 0.7647, 0.9059], ["Y", 0.8938, 0.9476, 0.7859], ["O", 0.2042, 0.7202, 0.5747], ["Y", 0.0885, 0.3336, 0.6173], ["O", 0.9024, 0.1893, 0.4874], ["O", 0.0972, 0.9492, 0.7967], ["O", 0.6379, 0.1331, 0.983], ["O", 0.4864, 0.9745, 0.4272], ["O", 0.1242, 0.6332, 0.401], ["Sr", 0.0904, 0.7936, 0.841], ["O", 0.5456, 0.6211, 0.8744], ["O", 0.4566, 0.1169, 0.8966], ["O", 0.4489, 0.5878, 0.5723], ["O", 0.097, 0.7483, 0.4984], ["O", 0.4901, 0.3004, 0.9594], ["Sr", 0.402, 0.2891, 0.7726], ["O", 0.3356, 0.8473, 0.8823], ["Sr", 0.1761, 0.8048, 0.9255], ["O", 0.0066, 0.448, 0.5066], ["O", 0.0305, 0.7667, 0.6732], ["O", 0.3533, 0.865, 0.9806], ["Sr", 0.5316, 0.7694, 0.4382], ["O", 0.2952, 0.4724, 0.8026], ["Sr", 0.7718, 0.8231, 0.5419], ["O", 0.1764, 0.4185, 0.5655], ["Sr", 0.6419, 0.183, 0.9147], ["O", 0.7694, 0.2951, 0.4231], ["Sr", 0.4366, 0.1447, 0.6067], ["O", 0.6099, 0.2766, 0.8023], ["O", 0.9924, 0.4584, 0.4238], ["Sr", 0.2661, 0.0166, 0.7584], ["O", 0.6511, 0.364, 0.684], ["O", 0.8694, 0.9354, 0.592], ["Sr", 0.6003, 0.0635, 0.8099], ["Sr", 0.3032, 0.2417, 0.9265], ["O", 0.4939, 0.5112, 0.4347], ["O", 0.5437, 0.7417, 0.9558], ["Sr", 0.0618, 0.881, 0.5526], ["O", 0.9968, 0.2286, 0.6596], ["Sr", 0.4103, 0.3907, 0.6854], ["O", 0.458, 0.6092, 0.6674], ["Y", 0.0907, 0.2882, 0.5315], ["O", 0.2718, 0.5798, 0.4949], ["O", 0.2763, 0.2944, 0.6361], ["Y", 0.7564, 0.7569, 0.9597], ["Y", 0.8213, 0.9101, 0.8767], ["Sr", 0.0233, 0.0902, 0.9171], ["O", 0.6207, 0.6449, 0.3902], ["Y", 0.4908, 0.0133, 0.5092], ["Sr", 0.9026, 0.6203, 0.7777], ["O", 0.2379, 0.97, 0.4819], ["O", 0.6217, 0.812, 0.5881], ["Y", 0.1218, 0.4164, 0.7715], ["O", 0.9845, 0.9839, 0.4265], ["Sr", 0.2817, 0.5436, 0.6081], ["Sr", 0.9582, 0.7809, 0.4531], ["O", 0.6211, 0.8977, 0.8533], ["O", 0.5012, 0.9838, 0.651], ["Sr", 0.4658, 0.558, 0.5126]]}, "structure_after_r2scan": {"lattice_angstrom": [[11.361, 0.0, 0.0], [0.0, 11.361, 0.0], [0.0, 0.0, 37.27]], "sites_fractional": [["Ge", 0.0294, 0.0243, 0.3829], ["Ge", 0.2375, 0.2431, 0.3743], ["Ge", 0.017, 0.5176, 0.3812], ["Ge", 0.2352, 0.7231, 0.3812], ["Ge", 0.5212, 0.0181, 0.3822], ["Ge", 0.7312, 0.2321, 0.3788], ["Ge", 0.5142, 0.5181, 0.3853], ["Ge", 0.7316, 0.7449, 0.3797], ["Ge", 0.1199, 0.3806, 0.3407], ["Ge", 0.3788, 0.1235, 0.3423], ["Ge", 0.1295, 0.8748, 0.3456], ["Ge", 0.3737, 0.6161, 0.3436], ["Ge", 0.6202, 0.3766, 0.3446], ["Ge", 0.8812, 0.1252, 0.3445], ["Ge", 0.6236, 0.8802, 0.3415], ["Ge", 0.8749, 0.628, 0.3449], ["Ge", 0.9974, 0.2508, 0.3043], ["Ge", 0.252, 0.9974, 0.3052], ["Ge", 0.0011, 0.7528, 0.3061], ["Ge", 0.2508, 0.4989, 0.3037], ["Ge", 0.5, 0.2518, 0.3047], ["Ge", 0.7538, 0.0025, 0.3049], ["Ge", 0.4971, 0.7487, 0.3054], ["Ge", 0.7498, 0.5001, 0.3063], ["Ge", 0.125, 0.125, 0.2667], ["Ge", 0.375, 0.375, 0.2667], ["Ge", 0.125, 0.625, 0.2667], ["Ge", 0.375, 0.875, 0.2667], ["Ge", 0.625, 0.125, 0.2667], ["Ge", 0.875, 0.375, 0.2667], ["Ge", 0.625, 0.625, 0.2667], ["Ge", 0.875, 0.875, 0.2667], ["Ge", 0.0, 0.0, 0.2286], ["Ge", 0.25, 0.25, 0.2286], ["Ge", 0.0, 0.5, 0.2286], ["Ge", 0.25, 0.75, 0.2286], ["Ge", 0.5, 0.0, 0.2286], ["Ge", 0.75, 0.25, 0.2286], ["Ge", 0.5, 0.5, 0.2286], ["Ge", 0.75, 0.75, 0.2286], ["Ge", 0.125, 0.375, 0.1905], ["Ge", 0.375, 0.125, 0.1905], ["Ge", 0.125, 0.875, 0.1905], ["Ge", 0.375, 0.625, 0.1905], ["Ge", 0.625, 0.375, 0.1905], ["Ge", 0.875, 0.125, 0.1905], ["Ge", 0.625, 0.875, 0.1905], ["Ge", 0.875, 0.625, 0.1905], ["Ge", 0.0, 0.25, 0.1524], ["Ge", 0.25, 0.0, 0.1524], ["Ge", 0.0, 0.75, 0.1524], ["Ge", 0.25, 0.5, 0.1524], ["Ge", 0.5, 0.25, 0.1524], ["Ge", 0.75, 0.0, 0.1524], ["Ge", 0.5, 0.75, 0.1524], ["Ge", 0.75, 0.5, 0.1524], ["Ge", 0.125, 0.125, 0.1143], ["Ge", 0.375, 0.375, 0.1143], ["Ge", 0.125, 0.625, 0.1143], ["Ge", 0.375, 0.875, 0.1143], ["Ge", 0.625, 0.125, 0.1143], ["Ge", 0.875, 0.375, 0.1143], ["Ge", 0.625, 0.625, 0.1143], ["Ge", 0.875, 0.875, 0.1143], ["Ge", 0.9988, 0.0026, 0.0749], ["Ge", 0.2519, 0.2472, 0.0749], ["Ge", 0.0012, 0.4976, 0.0781], ["Ge", 0.2512, 0.7495, 0.0761], ["Ge", 0.4953, 0.0031, 0.0758], ["Ge", 0.7546, 0.2489, 0.0756], ["Ge", 0.5042, 0.4995, 0.0752], ["Ge", 0.7458, 0.7529, 0.0759], ["Ge", 0.128, 0.379, 0.0393], ["Ge", 0.3723, 0.1218, 0.0341], ["Ge", 0.1229, 0.8735, 0.0383], ["Ge", 0.3845, 0.6312, 0.0375], ["Ge", 0.6308, 0.3731, 0.0374], ["Ge", 0.8825, 0.1332, 0.0343], ["Ge", 0.6204, 0.8816, 0.0372], ["Ge", 0.872, 0.6191, 0.0417], ["Ge", 0.9946, 0.2836, 0.9963], ["Ge", 0.2525, 0.9785, 0.9971], ["Ge", 0.0148, 0.7212, 0.0047], ["Ge", 0.2435, 0.5177, 0.0032], ["Ge", 0.5231, 0.2334, 0.9998], ["Ge", 0.7349, 0.0219, 0.0003], ["Ge", 0.4746, 0.7803, 0.997], ["Ge", 0.7713, 0.4853, 0.9999], ["O", 0.445, 0.7797, 0.4999], ["Sr", 0.9042, 0.6514, 0.6221], ["Sr", 0.7535, 0.8056, 0.7085], ["O", 0.6572, 0.1366, 0.6037], ["Sr", 0.7654, 0.0227, 0.457], ["O", 0.9269, 0.2962, 0.5722], ["O", 0.1131, 0.6035, 0.8856], ["O", 0.0959, 0.6115, 0.7541], ["O", 0.488, 0.4565, 0.7406], ["O", 0.7489, 0.7998, 0.4236], ["O", 0.3386, 0.3922, 0.8856], ["O", 0.4101, 0.0032, 0.5606], ["O", 0.1739, 0.1247, 0.8788], ["Y", 0.8384, 0.4581, 0.5476], ["Sr", 0.6513, 0.7337, 0.8024], ["O", 0.0814, 0.0026, 0.7093], ["Y", 0.1968, 0.4596, 0.8541], ["O", 0.9162, 0.6367, 0.5532], ["Sr", 0.5791, 0.3198, 0.4567], ["Y", 0.8799, 0.353, 0.4648], ["Y", 0.0502, 0.0517, 0.4826], ["O", 0.273, 0.4663, 0.9604], ["Sr", 0.9413, 0.1883, 0.7306], ["O", 0.2136, 0.4142, 0.7171], ["O", 0.6655, 0.9818, 0.5116], ["O", 0.9148, 0.7966, 0.7466], ["O", 0.7808, 0.9524, 0.9611], ["O", 0.2857, 0.8043, 0.727], ["Sr", 0.7396, 0.5558, 0.8802], ["O", 0.7607, 0.9895, 0.6721], ["Sr", 0.5088, 0.4191, 0.8421], ["O", 0.697, 0.6234, 0.7439], ["O", 0.8551, 0.8003, 0.8257], ["O", 0.1803, 0.0117, 0.9576], ["O", 0.7507, 0.4767, 0.5968], ["O", 0.9283, 0.4015, 0.7452], ["O", 0.6346, 0.1194, 0.3967], ["Sr", 0.0344, 0.5162, 0.6961], ["Sr", 0.4014, 0.7936, 0.568], ["Sr", 0.0602, 0.4982, 0.9387], ["Y", 0.3269, 0.0239, 0.8624], ["Sr", 0.5856, 0.1122, 0.6934], ["O", 0.0532, 0.0826, 0.5405], ["Sr", 0.7717, 0.2971, 0.6308], ["O", 0.8119, 0.0986, 0.8787], ["O", 0.1421, 0.2127, 0.7619], ["Sr", 0.1924, 0.1937, 0.6934], ["O", 0.7307, 0.4178, 0.497], ["O", 0.3721, 0.0711, 0.8071], ["O", 0.1465, 0.2293, 0.4774], ["O", 0.8923, 0.3996, 0.9823], ["O", 0.1425, 0.1293, 0.3948], ["Sr", 0.315, 0.5895, 0.7479], ["Sr", 0.5958, 0.6045, 0.6122], ["Sr", 0.3092, 0.1191, 0.4469], ["Y", 0.6724, 0.9528, 0.6197], ["O", 0.6884, 0.9142, 0.7669], ["O", 0.0515, 0.4946, 0.6336], ["O", 0.3946, 0.1722, 0.7156], ["O", 0.7195, 0.558, 0.9619], ["O", 0.8695, 0.1301, 0.7897], ["Sr", 0.6856, 0.4018, 0.7627], ["Sr", 0.7942, 0.2764, 0.8362], ["O", 0.9509, 0.7337, 0.9621], ["O", 0.7364, 0.5107, 0.8181], ["Y", 0.5133, 0.7901, 0.8918], ["Sr", 0.3932, 0.8087, 0.6741], ["Sr", 0.8278, 0.1047, 0.5492], ["O", 0.9971, 0.8877, 0.8901], ["O", 0.908, 0.9136, 0.4965], ["O", 0.0497, 0.3668, 0.8287], ["O", 0.7251, 0.6533, 0.6632], ["Sr", 0.069, 0.1462, 0.8209], ["Y", 0.0851, 0.8059, 0.7219], ["O", 0.4706, 0.1711, 0.4834], ["O", 0.3079, 0.7564, 0.421], ["O", 0.1343, 0.6282, 0.9886], ["Y", 0.6141, 0.5417, 0.6971], ["O", 0.3073, 0.3069, 0.4108], ["Y", 0.2587, 0.7697, 0.4785], ["Sr", 0.4764, 0.483, 0.9286], ["Sr", 0.9622, 0.9846, 0.6532], ["Y", 0.1071, 0.5838, 0.5333], ["O", 0.0588, 0.2661, 0.9542], ["O", 0.6513, 0.3665, 0.8875], ["Sr", 0.1864, 0.4275, 0.452], ["O", 0.7269, 0.7607, 0.9051], ["Y", 0.8806, 0.9351, 0.7832], ["O", 0.1917, 0.7092, 0.572], ["Y", 0.0781, 0.3218, 0.6165], ["O", 0.8888, 0.1784, 0.4862], ["O", 0.0802, 0.9387, 0.7969], ["O", 0.633, 0.1299, 0.9834], ["O", 0.4781, 0.9657, 0.424], ["O", 0.1179, 0.6292, 0.3988], ["Sr", 0.0727, 0.7825, 0.8401], ["O", 0.5323, 0.6144, 0.8745], ["O", 0.4446, 0.1038, 0.897], ["O", 0.4351, 0.5788, 0.572], ["O", 0.0851, 0.7339, 0.4964], ["O", 0.4811, 0.2912, 0.959], ["Sr", 0.3867, 0.275, 0.7719], ["O", 0.3248, 0.8394, 0.8823], ["Sr", 0.1623, 0.8009, 0.9244], ["O", 0.9983, 0.4345, 0.505], ["O", 0.0146, 0.7604, 0.671], ["O", 0.3506, 0.863, 0.9815], ["Sr", 0.5238, 0.7625, 0.4381], ["O", 0.2808, 0.4588, 0.8022], ["Sr", 0.757, 0.8104, 0.5407], ["O", 0.1642, 0.4075, 0.5645], ["Sr", 0.6295, 0.1757, 0.9141], ["O", 0.761, 0.2916, 0.4208], ["Sr", 0.4343, 0.1357, 0.6061], ["O", 0.5951, 0.265, 0.8026], ["O", 0.9831, 0.4539, 0.4223], ["Sr", 0.2486, 0.0032, 0.7587], ["O", 0.6366, 0.3488, 0.682], ["O", 0.8563, 0.9215, 0.5901], ["Sr", 0.5866, 0.0508, 0.8073], ["Sr", 0.2927, 0.2276, 0.9264], ["O", 0.49, 0.5031, 0.4314], ["O", 0.5404, 0.7428, 0.9558], ["Sr", 0.0444, 0.8654, 0.5511], ["O", 0.9876, 0.219, 0.6593], ["Sr", 0.3988, 0.3746, 0.6844], ["O", 0.449, 0.5986, 0.6674], ["Y", 0.0792, 0.2752, 0.531], ["O", 0.2627, 0.5686, 0.4939], ["O", 0.2649, 0.2841, 0.6355], ["Y", 0.7514, 0.7561, 0.9586], ["Y", 0.8065, 0.9038, 0.874], ["Sr", 0.0082, 0.0811, 0.9173], ["O", 0.6132, 0.6431, 0.3881], ["Y", 0.4807, 0.0022, 0.509], ["Sr", 0.8898, 0.6052, 0.7761], ["O", 0.2254, 0.9577, 0.4806], ["O", 0.6112, 0.7989, 0.5877], ["Y", 0.1089, 0.4015, 0.7708], ["O", 0.9778, 0.9762, 0.4246], ["Sr", 0.2666, 0.5353, 0.6075], ["Sr", 0.9495, 0.7717, 0.4515], ["O", 0.6088, 0.8878, 0.8515], ["O", 0.4966, 0.9774, 0.65], ["Sr", 0.4547, 0.5483, 0.5129]]}, "definitions": "The barrier for holes is the channel's valence edge less the insulator's, and that for electrons is the insulator's conduction edge less the channel's. By our own rule, the glass's valence edge passes over one filled level for every 20 anions, which in oxides usually puts it 0.2 to 0.7 eV under the highest, and with nitrogen can put it further. Its conduction edge passes over up to as many empty levels that are spread over fewer than ten atoms.", "run_times": ["r²SCAN and HSE06 on the channel's crystal in our DFT code (8 atoms): 44 s on 16 vCPUs (Intel Xeon).", "melt, quench and vibrations of the glass with PET-MAD, 6 runs (101 atoms): 1,297 to 1,345 s each on 4 vCPUs (AMD EPYC).", "r²SCAN relaxation of the glass in our DFT code, 6 runs (101 atoms): 209 to 614 s each on 16 vCPUs (AMD EPYC, Intel Xeon).", "levels of the glass in our DFT code, once with HSE06 and twice with dielectric-dependent PBE0, 6 runs (101 atoms): 263 to 509 s each on 16 vCPUs (AMD EPYC, Intel Xeon).", "melt and quench of the insulator on the channel with PET-MAD, 10 runs (233 atoms): 493 to 1,026 s each on 16 vCPUs (AMD EPYC, Intel Xeon).", "r²SCAN relaxation of the stack in our DFT code, 10 runs (233 atoms): 293 to 1,273 s each on 16 vCPUs (AMD EPYC, Intel Xeon)."]}